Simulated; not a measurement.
{"formula": "Fe2B", "space_group": "I4/mcm", "property": "relaxed structure and ground state", "method": {"name": "r²SCAN0", "program": "dft", "in_general": "The crystal is relaxed with density functional theory in a plane-wave PAW code, using r²SCAN0, a hybrid of r²SCAN with a quarter of exact exchange, with spin. DFT starts from a learned potential's guess (PET-MAD or PET-OMat) where that lies near the starting structure, and from the starting structure too where the guess goes far. A few collinear magnetic orders are tried wherever a moment survives, and the relaxation keeps the starting symmetry unless such an order lowers it. All this is at 0 K, for perfectly ordered crystals, without zero-point energy, spin–orbit coupling, a Hubbard U or long-range dispersion forces. Here r²SCAN relaxes each crystal first and searches its magnetic orders. r²SCAN0 then relaxes it again on a coarser k-mesh, and its energy is corrected to the usual mesh by the change that r²SCAN shows between the two. In HSE06, where we tested it, that leaves an error of about 2 meV per atom in an insulator, and up to 20 in a metal. Where both functionals give a crystal no moments and a gap of over 0.15 eV, and r²SCAN shows that the coarser mesh displaces its structure, that is corrected in the same way.", "caveats": ["In a magnetic alloy or element, r²SCAN0 has several states of the d orbitals, and one of lower symmetry may lie below this one. In our tests in HSE06 one did in four of eight such metals, by 0.04 to 0.21 eV per atom. Opposed spins can themselves lower the symmetry and reach such a state, so the difference between the two orders may be off by as much."]}, "notes": ["In a magnetic alloy or element, r²SCAN0 has several states of the d orbitals, and one of lower symmetry may lie below this one. In our tests in HSE06 one did in four of eight such metals, by 0.04 to 0.21 eV per atom. Opposed spins can themselves lower the symmetry and reach such a state, so the difference between the two orders may be off by as much.", "r²SCAN0 began from r²SCAN's result, and ran on a coarser k-mesh. Its energy is corrected to the usual mesh by the change that r²SCAN shows between the two, which in a metal leaves it uncertain by 5 to 20 meV per atom."], "values": {"volume_Å3_per_atom": 9.67, "density_g_per_cm3": 7.01, "formation_energy_eV_per_atom": -0.144, "band_gap_eV": 0.0, "magnetic_order": "ferromagnetic", "net_spin_moment_μB_per_formula_unit": 5.81, "largest_atomic_spin_moment_μB": 3.15}, "structure": {"cell": {"a": 5.266, "c": 4.185}, "sites": [["Fe", "8h", 0.1654, 0.6654, 0], ["B", "4a", 0, 0, 0.25]], "relaxed_in": "r²SCAN0", "starting_structure": "a measured one from the Crystallography Open Database", "before_relaxation": {"space_group": "I4/mcm", "cell": {"a": 5.109, "c": 4.249}, "sites": [["Fe", "8h", 0.1661, 0.6661, 0], ["B", "4a", 0, 0, 0.25]]}}, "measured": ["Measured at an unlisted temperature: a = 5.109 Å and c = 4.249 Å (Anisotropy in single-crystal refractory compounds, Proceedings of an international symposium 1, 3, 1968; COD 1511153). The relaxed volume is 4.6% larger. In the measured cell, the relaxed fractional coordinates put every atom within 0.01 Å of its measured place."], "notes_on_the_results": {"notes": ["Relaxed Fe₂B: space group I4/mcm, 6 atoms in the primitive cell, 9.67 Å³ per atom, 7.01 g/cm³", "Neighbours: Fe has 4 B at 2.23 Å and 11 Fe at 2.44 to 2.78 Å. B has 2 B at 2.09 Å and 8 Fe at 2.23 Å.", "Formation energy: −0.144 eV per atom, from ferromagnetic bcc Fe (space group Im-3m) and α-rhombohedral B (space group R-3m).", "Magnetism: ferromagnetic, with a net moment of 5.81 μB per formula unit (μ₀M = 2.332 T). The moments within atomic spheres, whose radii are about 0.4 of each atom's shortest bond and so grow with it, are Fe 3.15, B −0.20 μB. r²SCAN searched the magnetic orders from ten collinear starts, and its best with opposed spins was then relaxed in r²SCAN0 too. In r²SCAN0 that lies 179 meV per Fe above parallel spins, give or take 30 on these k-meshes. In r²SCAN itself, the best order with opposed spins lies 164 meV per Fe above parallel spins.", "r²SCAN had relaxed the crystal to 9.15 Å³ per atom.", "Band gap (r²SCAN0): none, so it is a metal."]}, "run_times": {"this_calculation": ["r²SCAN single point, 17 runs: from 4 s (6 atoms, 9×9×9 k-mesh, light settings) to 33 s (6 atoms, 12×12×12 k-mesh, spin-polarised) on 4 vCPUs, summing to 2.9 min.", "r²SCAN single point, 2 runs (spin-polarised): 10 s (12 atoms, 768 k-points) and 15 s (24 atoms, 192 k-points, light settings) on 16 vCPUs.", "r²SCAN relaxation, 3 runs (spin-polarised): from 5 s (6 atoms, 9×9×9 k-mesh, 6 steps) to 24 s (12 atoms, 350 k-points, 9 steps) on 16 vCPUs (Intel Xeon), summing to 45 s.", "r²SCAN relaxation (12 atoms, 375 k-points, spin-polarised, 6 steps): 3 s on one H100 GPU.", "r²SCAN0 single point, 4 runs (spin-polarised): from 1.8 min (6 atoms, 6×6×6 k-mesh) to 7.8 min (12 atoms, 108 k-points) on 16 vCPUs, summing to 22 min.", "r²SCAN0 relaxation, 2 runs (spin-polarised): 4.6 min (6 atoms, 6×6×6 k-mesh, 11 steps) and 16 min (12 atoms, 108 k-points, 6 steps) on 16 vCPUs (AMD EPYC).", "Together these used 12 vCPU-hours and 3 s of an H100."]}}